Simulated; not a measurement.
{"formula": "VOF3", "space_group": "Cm", "property": "refractive index and optical absorption", "method": {"name": "r²SCAN+rVV10 by independent particles, moved to HSE06's gap, without excitons, local fields, phonons or spin–orbit coupling", "program": "dft", "known_error": "In our tests on 54 crystals with direct gaps over 1.2 eV, it missed the refractive index measured below the gap by 3% on average, while Abbe numbers were about a quarter too high, and absorption near the edge was often only half the measured."}, "notes": ["Local fields would lower the index and the absorption most for light polarised perpendicular to its layers. In our tests on four layered semiconductors, that index less the one within the layers was 0.2 to 0.6 too high, so a large birefringence may be half the real one, and a small one many times too small or of the wrong sign.", "The onsets share the error of HSE06's gap. In our tests on 35 oxides of early transition metals to which it gave over 4 eV, HSE06's gap was always wider than the measured one, mostly an edge of absorption, by 1.0 eV on average.", "Coordinates of k are in the reciprocal axes of the conventional cell.", "The remaining notes are on the crystal's structure and ground state.", "In our tests on thirteen oxides of pentavalent V, the gap in r²SCAN was from 13% narrower than the measured one to 30% wider, and more often wider."], "structure": {"cell": {"a": 5.573, "b": 7.812, "c": 11.139, "beta": 92.6}, "sites": [["V", "2a", 0, 0, 0], ["V", "2a", 0.0258, 0, 0.4954], ["V", "2a", 0.4433, 0, 0.2475], ["V", "2a", 0.5246, 0, 0.7476], ["O", "2a", 0.2007, 0, 0.9066], ["O", "2a", 0.2241, 0, 0.149], ["O", "2a", 0.2244, 0, 0.3962], ["O", "2a", 0.7372, 0, 0.6603], ["F", "2a", 0.2615, 0, 0.6424], ["F", "2a", 0.6948, 0, 0.1599], ["F", "2a", 0.7225, 0, 0.9015], ["F", "2a", 0.7558, 0, 0.4082], ["F", "4b", 0.0048, 0.2129, 0.5382], ["F", "4b", 0.4555, 0.2864, 0.0379], ["F", "4b", 0.4736, 0.2126, 0.2907], ["F", "4b", 0.4784, 0.2131, 0.7853]], "relaxed_in": "r²SCAN+rVV10", "starting_structure": "a calculated one from the Materials Project"}, "values": {"refractive_index_at_long_wavelengths": 1.85, "electronic_permittivity": 3.42, "refractive_index_at_589_nm": 1.89, "refractive_index_at_589_nm_by_polarisation": {"at 37° from c": 1.8, "along b": 1.89, "at 34° from a": 1.99}, "birefringence_at_long_wavelengths": 0.186, "birefringence_at_589_nm": 0.197, "abbe_number": 28, "onset_of_direct_absorption_at_1_per_μm_eV": 4.97, "onset_above_band_gap_eV": 0.02, "onset_of_direct_absorption_at_10_per_μm_eV": 5.42, "direct_absorption_at_589_nm_per_μm": 0, "efficiency_of_an_ideal_solar_cell_0.5_μm_thick_by_direct_absorption_percent": 0.0}, "ground_state": {"method": "r²SCAN+rVV10", "program": "dft", "energy_above_hull_meV_per_atom": 15, "magnetic_order": "none"}, "notes_on_the_results": {"notes": ["Every transition is moved up by 1.50 eV, which makes the least direct gap 4.95 eV, as in HSE06. That is also its band gap.", "The transition across r²SCAN+rVV10's least direct gap, at a point near k = (0.73, 0, 0.21), is forbidden or nearly so: its Kane energy 2|p|²/m is under 0.01 eV. The first transition at that point whose mean Kane energy is 1 eV or more lies 1.70 eV higher.", "Some polarisation reaches 1 per μm at 4.95 eV, and at 5.28 eV all of them do, a spread of 0.32 eV. The first polarisation lies at 11° from c and the last along b, 90° apart.", "Up to 12 eV, the mean ε₂, smoothed by 0.1 eV, has peaks of 6.7 at 6.7 eV and 3.9 at 9.9 eV.", "The remaining notes are on the crystal's structure and ground state.", "The crystal's relaxation began in space group P1 with 20 atoms in the primitive cell, and ended within 0.03 Å of the higher symmetry of space group Cm.", "The crystal lies 15 meV per atom above another structure of this formula, one from our own calculations in space group P2_1/c."]}, "run_times": {"this_property": ["HSE06 single point with band energies (20 atoms, 24 k-points, bands at 6 k-points): 35 s on 16 vCPUs (Intel Xeon).", "r²SCAN+rVV10 single point with independent-particle optics (20 atoms, 72 k-points, 155 bands, k·p interpolation between the k-points): 27 s on 16 vCPUs (AMD EPYC).", "r²SCAN+rVV10 single point with independent-particle optics (20 atoms, 72 k-points, 1 k-point for the optics, 51 empty bands): 36 s on 16 vCPUs (AMD EPYC).", "Together these used 26 vCPU-minutes."]}}